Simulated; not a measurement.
{"formula": "Fr2H2Po", "space_group": "C2/c", "property": "refractive index and optical absorption", "method": {"name": "r²SCAN with spin–orbit coupling, by independent particles, with the shift that would give HSE06's gap without the coupling, and without excitons, local fields or phonons", "program": "dft", "known_error": "In our tests it missed 15 measured gaps of compounds of Tl, Pb or Bi by 0.4 eV on average, mostly too low, and eight refractive indices were 4% too high."}, "notes": ["Each transition is smeared by 0.1 eV, which limits how well an onset is placed.", "The remaining notes are on the crystal's structure and ground state.", "Nearly all the compounds of Fr and Po from which the hull is built are copies of like elements' compounds, so a missing competing phase is likelier than usual.", "Without spin–orbit coupling, the gap in r²SCAN+rVV10 of a compound of Pb, Bi or Po can be far wider than the real one, as it is in PbTe and Bi₂Te₃.", "With spin–orbit coupling a gap in r²SCAN+rVV10 is usually too narrow, so it needn't be nearer the real one than the gap without."], "values": {"refractive_index_at_long_wavelengths": 2.12, "electronic_permittivity": 4.5, "refractive_index_at_589_nm": 2.41, "refractive_index_at_589_nm_by_polarisation": {"at 29° from c": 2.38, "along b": 2.42, "at 50° from a": 2.42}, "birefringence_at_long_wavelengths": 0.025, "birefringence_at_589_nm": 0.044, "abbe_number": null, "onset_of_direct_absorption_at_1_per_μm_eV": 2.57, "onset_above_band_gap_eV": 0.32, "onset_of_direct_absorption_at_10_per_μm_eV": 2.7, "direct_absorption_at_589_nm_per_μm": 0, "efficiency_of_an_ideal_solar_cell_0.5_μm_thick_by_direct_absorption_percent": 10.4}, "structure": {"cell": {"a": 11.374, "b": 6.418, "c": 11.137, "beta": 110.65}, "sites": [["Fr", "8f", 0.1279, 0.2313, 0.128], ["H", "8f", 0.225, 0.2899, 0.4849], ["Po", "4e", 0, 0.7271, 0.25]], "relaxed_in": "r²SCAN+rVV10", "starting_structure": "a guess, made by putting other elements into another crystal's structure, with its cell estimated from like compounds, by learned potentials and a fit to DFT's volumes"}, "ground_state": {"method": "r²SCAN+rVV10", "program": "dft", "energy_above_hull_meV_per_atom": 0, "magnetic_order": "none"}, "notes_on_the_results": {"notes": ["Every transition is moved up by 0.19 eV, which without the coupling would make the least direct gap 2.91 eV, as in HSE06. The coupling narrows r²SCAN's least direct gap by 0.58 eV, to 2.14 eV, which the shift makes 2.33 eV. It narrows r²SCAN's band gap by 0.41 eV, and the same change turns the 2.65 eV in HSE06 into 2.24 eV.", "The polarisations' onsets lie close together: their spread, from where one reaches 1 per μm to where all do, is 0.02 eV.", "Up to 9 eV, the mean ε₂, smoothed by 0.1 eV, has peaks of 5.8 at 3.8 eV, 3.7 at 6.0 eV and 1.8 at 7.7 eV.", "The mean index rises by 0.4904 from 656 to 486 nm, for an Abbe number of 2.9, which doesn't count, since the crystal absorbs at or near those wavelengths.", "Sunlight (AM1.5G) offers 9.9 mA/cm² above the band gap of 2.24 eV, of which a film 500 nm thick on a mirror, with no reflection at its front, absorbs 5.9 by direct transitions. With only the radiative loss of a perfect absorber with that gap, a film's efficiency would be 10.4%.", "Without the coupling, by the same functional and shift, absorption would reach 1 per μm at 3.01 eV, which is 0.36 eV above its band gap of 2.65 eV; the index at 589 nm would be 2.26; the Abbe number would be 6.5; a film's efficiency would be 4.1%."]}, "run_times": {"this_property": ["r²SCAN single point, 2 runs (10 atoms): 16 s (24 k-points) and 30 s (108 k-points) on 4 vCPUs (Intel Xeon).", "r²SCAN single point with band energies (10 atoms, 24 k-points, bands at 62 k-points): 12 s on 16 vCPUs (Intel Xeon).", "r²SCAN single point with band energies (10 atoms, 24 k-points, bands at 47 k-points): 34 s on 4 vCPUs (Intel Xeon).", "HSE06 single point with band energies (10 atoms, 24 k-points, bands at 4 k-points): 28 s on 32 vCPUs (Intel Xeon).", "r²SCAN+SOC single point with band energies (10 atoms, 24 k-points, with a search for the band edges over many further k-points): 16 min on 16 vCPUs (Intel Xeon).", "r²SCAN+SOC single point with independent-particle optics (10 atoms, 98 k-points, 784-point k-mesh for the optics, 130 empty bands): 67 min on 16 vCPUs (Intel Xeon).", "r²SCAN single point with independent-particle optics (10 atoms, 98 k-points, 784-point k-mesh for the optics, 65 empty bands): 2.9 min on 16 vCPUs (Intel Xeon).", "r²SCAN single point with independent-particle optics (10 atoms, 64 k-points, 65 empty bands, k·p interpolation between the k-points): 21 min on 4 vCPUs (Intel Xeon).", "Together these used 25 vCPU-hours."]}}